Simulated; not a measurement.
{"formula": "BaCu(SeO3)2", "space_group": "P2_1/c", "property": "orbital make-up of the electronic states", "method": {"name": "r²SCAN+U (U = 3 eV on Cu), with Löwdin's projections of the states", "program": "our DFT code", "known_error": "In our tests on eleven compounds of Cr to Ni, VASP's U, which acts on other orbitals than our DFT code's, gave the d states 1 to 9 points more of the valence edge, in one made the lowest empty state another band's, and moved the d states' centre up by up to 0.4 eV and the anion's p down by up to 0.6 in the five where those were compared, while another choice of orbitals often changes a share by 10 to 60% of itself."}, "notes": ["Our DFT code projects the states on free atoms' orbitals, made orthogonal by Löwdin's method, and our own script averages over energy, so counts and shares are approximate.", "A shell's centre is the mean energy of the middle 80% of its filled states, over all its element's atoms, and its marks are the means around their 10% and 90% points. Its count includes its share of the bonds, so a formally empty shell has one too.", "What a shell has below the lowest energy that is counted, as in the 2s bands of N, O and F, is left out, so its count can be short.", "Energies are from the valence-band top, and states are counted down to −12 eV, or −17 for Ba 5p. A shell may have gaps between its marks, so its centre is a mean and needn't be a level. Weight in a distant band can pull a mark far out, and the centre too.", "The U lowers the filled states of the shell that it acts on and raises the empty ones, so these figures depend on its size.", "The shares of the highest filled and the lowest empty state are means over any states that are degenerate with them. Those within 0.3 eV can differ, since a flatter band nearby can outweigh that state.", "The rest of the states lies in shells that aren't named, such as most elements' outer s, or in no orbital, as between the atoms. Most metals' empty p shells aren't projected on, so their neighbours' counts and shares take in part of that weight.", "The empty d shell of Ba is projected on for the shares, and not for the counts.", "The d shell of Ba is wide enough to take in part of the neighbours' states, so its weight in the filled states can be too high.", "These states are calculated without spin–orbit coupling, which would split Ba 5p and Se 4p.", "The remaining notes are on the crystal's structure and ground state.", "In our tests on ten oxides and oxychlorides of divalent Cu, the gap in r²SCAN with a U missed measured ones by 0.4 eV on average, and was from 1.0 too narrow to 0.4 too wide.", "r²SCAN+U can choose the wrong magnetic order, or give one to a crystal that really has none."], "caution": "The crystal's structure or ground state is in some doubt; see the notes after the results.", "values": {"filled_shells": {"Ba 5p": {"electrons_per_atom": 6.0, "centre_eV": -10.8, "lower_mark_eV": -11.4, "upper_mark_eV": -9.8}, "Cu 3d": {"electrons_per_atom": 9.2, "centre_eV": -3.45, "lower_mark_eV": -5.6, "upper_mark_eV": -1.5}, "Se 4p": {"electrons_per_atom": 2.2, "centre_eV": -5.03, "lower_mark_eV": -7.0, "upper_mark_eV": -1.5}, "O 2p": {"electrons_per_atom": 5.0, "centre_eV": -2.94, "lower_mark_eV": -6.7, "upper_mark_eV": -0.9}}, "shares_within_0.3_eV_of_the_valence_band_top_percent": {"O 2p": 69, "Se 4p": 10, "Cu 3d": 10, "Ba 5d": 1, "the rest": 11}, "shares_within_0.3_eV_of_the_conduction_band_bottom_percent": {"Cu 3d": 63, "O 2p": 24, "Se 4p": 4, "Ba 5d": 1, "the rest": 7}, "shares_of_the_highest_filled_state_percent": {"O 2p": 69, "Se 4p": 10, "Cu 3d": 9, "Ba 5d": 1, "the rest": 12}, "shares_of_the_lowest_empty_state_percent": {"Cu 3d": 63, "O 2p": 23, "Se 4p": 5, "Ba 5d": 1, "the rest": 7}, "other_spins_edge_below_the_valence_band_top_eV": 0.33, "other_spins_edge_above_the_conduction_band_bottom_eV": 2.17, "top_and_bottom_have_opposite_spins": true}, "structure": {"cell": {"a": 5.282, "b": 13.282, "c": 8.927, "beta": 90.02}, "sites": [["Ba", "4e", 0.2306, 0.2012, 0.3085], ["Cu", "4e", 0.2234, 0.6327, 0.9009], ["Se", "4e", 0.2639, 0.6385, 0.5354], ["Se", "4e", 0.3125, 0.0089, 0.7098], ["O", "4e", 0.0826, 0.7295, 0.4516], ["O", "4e", 0.2061, 0.5932, 0.1106], ["O", "4e", 0.2165, 0.1141, 0.6226], ["O", "4e", 0.2826, 0.695, 0.7084], ["O", "4e", 0.3692, 0.5043, 0.8302], ["O", "4e", 0.4439, 0.1612, 0.0287]], "relaxed_in": "r²SCAN+U (U = 3 eV on Cu)", "starting_structure": "a calculated one from the Materials Project"}, "ground_state": {"method": "r²SCAN+U", "program": "our DFT code", "energy_above_hull_meV_per_atom": 0, "magnetic_order": "ferromagnetic", "kind_of_order_is_decided_in_this_method": false}, "notes_on_the_results": {"notes": ["The highest energy at which Ba 5p holds most of the states is −10.17 eV, with no empty range between that and the next filled states.", "The remaining notes are on the crystal's structure and ground state.", "The magnetic order is undecided, since the lowest states are too close to rank with confidence.", "The electrons with a U may settle in several states, and this is the lowest that a search found in this cell."]}, "run_times": {"this_property": ["Our DFT code, r²SCAN+U single point with density of states, 2 runs (40 atoms, 45 k-points, 385-point k-mesh for the density of states, spin-polarised): 5.3 to 5.9 min each on 16 vCPUs (AMD EPYC).", "Of these, the runs added for the analysis of the shells (methods run: r²SCAN+U) used 85 vCPU-minutes.", "Of these, the runs added for the analysis of the band edges (methods run: r²SCAN+U) used 94 vCPU-minutes.", "A calculation may also rest on runs that weren't added for it."]}}